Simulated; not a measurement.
{"formula": "CuMoO4", "space_group": "P-1", "property": "relaxed structure and formation energy", "method": {"name": "r²SCAN", "program": "dft", "known_error": "On oxides and halides in our tests, it missed measured formation enthalpies by 0.07 eV per atom and volumes by 1% on average. Its competing phases and elements may have used any of our builds. Put on one zero, their energies agreed within 0.13 meV per atom in nine of ten, but about one magnetic run in fifty ended in another state."}, "notes": ["A learned potential took the relaxation's first steps, and DFT finished it. No distortion of lower symmetry was looked for, except any that an order of spins or orbitals brings, so the crystal may be unstable against one.", "The hull is built from a list of measured and predicted phases of these elements, in the same method. Most of those were relaxed by a learned potential and then loosely by DFT, which in a few left the potential's cell as it was.", "In our tests the cohesive energies of 22 transition metals missed by 0.4 eV per atom on average, and a compound carries its elements' errors in proportion.", "A label such as Cu1 counts that element's sites, in the structure's order.", "A crystal with this formula and space group has been made, but this one began from another, predicted structure, and needn't have the same arrangement of atoms.", "The formation energy is relative to fcc Cu, bcc Mo and O₂ molecules.", "The relaxed crystal is itself among the listed phases, one from the Materials Project.", "Its gap is called direct or indirect in the zone of the magnetic cell, which is twice as large as the crystal's primitive cell and folds its bands.", "r²SCAN can choose the wrong magnetic order, or give one to a crystal that really has none."], "caution": "Some of these results are doubtful; see the notes after them.", "structure": {"cell": {"a": 6.315, "b": 7.158, "c": 7.373, "alpha": 74.16, "beta": 73.01, "gamma": 85.3}, "sites": [["Cu", "2i", 0.1857, 0.1869, 0.1611], ["Cu", "2i", 0.1921, 0.8021, 0.499], ["Mo", "2i", 0.218, 0.2348, 0.64], ["Mo", "2i", 0.2205, 0.7685, 0.9947], ["O", "2i", 0.1306, 0.1879, 0.4328], ["O", "2i", 0.1389, 0.8569, 0.7551], ["O", "2i", 0.1442, 0.8071, 0.2485], ["O", "2i", 0.1421, 0.1595, 0.9208], ["O", "2i", 0.2109, 0.5227, 0.0414], ["O", "2i", 0.2186, 0.4816, 0.5907], ["O", "2i", 0.4992, 0.1724, 0.0904], ["O", "2i", 0.5031, 0.8301, 0.4206]], "relaxed_in": "r²SCAN", "before_relaxation": {"source": "a calculated one from the Open Quantum Materials Database", "space_group": "P-1", "cell": {"a": 6.334, "b": 6.953, "c": 7.423, "alpha": 73.4, "beta": 73.05, "gamma": 84.94}, "sites": [["Cu", "2i", 0.1816, 0.1927, 0.1595], ["Cu", "2i", 0.187, 0.8007, 0.5032], ["Mo", "2i", 0.2211, 0.2269, 0.6396], ["Mo", "2i", 0.2208, 0.7761, 0.9967], ["O", "2i", 0.1355, 0.1886, 0.4283], ["O", "2i", 0.1427, 0.8652, 0.7512], ["O", "2i", 0.1452, 0.8078, 0.2513], ["O", "2i", 0.1494, 0.1475, 0.9233], ["O", "2i", 0.2021, 0.5192, 0.0443], ["O", "2i", 0.2164, 0.4844, 0.5962], ["O", "2i", 0.4955, 0.1742, 0.0876], ["O", "2i", 0.4967, 0.8335, 0.4226]]}}, "values": {"formation_energy_eV_per_atom": -1.634, "energy_above_hull_meV_per_atom": 16, "cohesive_energy_eV_per_atom": 5.11, "band_gap_eV": 1.36, "gap_is_direct": false, "least_direct_gap_eV": 1.37, "density_g_per_cm3": 4.84, "volume_Å3_per_atom": 12.78, "magnetic_order": "antiferromagnetic", "kind_of_order_is_decided_in_this_method": true, "net_moment_μB_per_formula_unit": 0.0, "dimensions_of_bonding": 3, "is_polar": false, "nearest_neighbours_Å": {"Mo–O": 1.7, "Cu–O": 1.89}, "neighbours": {"Cu1 and Cu2": "6 O (4 at 1.89 to 1.98, 1 at 2.21 to 2.32 and 1 at 2.63 to 2.69 Å) [CuO₆ octahedron, uneven bonds, angles 74 to 102°]", "Mo1 and Mo2": "6 O (4 at 1.70 to 1.91, 1 at 2.21 to 2.25 and 1 at 2.65 to 2.73 Å) [MoO₆ octahedron, uneven bonds, angles 67 to 106°]", "O1": "1 Mo at 1.89 Å and 3 Cu (1 at 1.93, 1 at 1.95 and 1 at 2.69 Å)", "O2": "2 Mo at 1.91 and 2.65 Å and 2 Cu at 1.96 and 1.98 Å", "O3": "2 Mo at 1.88 and 2.21 Å and 2 Cu at 1.95 and 2.63 Å", "O4": "3 Mo (1 at 1.91, 1 at 2.25 and 1 at 2.73 Å) and 1 Cu at 1.93 Å", "O5 and O6": "1 Mo at 1.70 Å and 1 Cu at 2.21 to 2.32 Å (Mo–O–Cu 170 to 172°)", "O7 and O8": "1 Mo at 1.74 Å and 1 Cu at 1.89 to 1.90 Å (Mo–O–Cu 159 to 163°)"}, "shortest_distances_of_other_pairs_Å": {"Cu–Cu": 2.93, "Cu–Mo": 3.06, "Mo–Mo": 3.25}, "lowest_mixture_of_other_formulas": [{"formula": "Cu3Mo2O9", "space_group": "P-1", "share_of_atoms": 0.778, "formation_energy_eV_per_atom": -1.522, "structure_is_from": "the Materials Project"}, {"formula": "MoO3", "space_group": "P2_1/c", "share_of_atoms": 0.222, "formation_energy_eV_per_atom": -2.069, "structure_is_from": "the Materials Project"}], "energy_above_that_mixture_meV_per_atom": 10}, "notes_on_the_results": {"notes": ["Through its 6 O, Cu1 shares edges with 2 Cu and 3 Mo, and corners with 4 Mo. Through its 6 O, Cu2 shares edges with 3 Cu and 2 Mo, and corners with 4 Mo. Through its 6 O, Mo1 shares edges with 3 Cu and 2 Mo, and corners with 4 Cu. Through its 6 O, Mo2 shares edges with 2 Cu and 3 Mo, and corners with 4 Cu.", "The strongest bonds, judged by their lengths, form a three-dimensional network, which would be layers without the Mo–O bonds of 2.65 Å or more.", "The crystal lies 16 meV per atom above another structure of this formula, a measured one (COD 1535336) in space group P-1 too but with its atoms arranged differently. That structure has a formation energy of −1.650 eV per atom and 11.1 Å³ per atom, and is listed with 12 atoms in its primitive cell. On its own mesh of k-points, that structure's gap is 1.2 eV in r²SCAN (a full calculation may find another magnetic order, and a gap that differs by about 1 eV).", "The MoO₃ in the mixture lies 28 meV per atom below a measured form, which is in space group Pnma (COD 9014987).", "Without a U, the gap in r²SCAN of a compound with moments on an open d shell can be several times too narrow."]}, "run_times": {"relaxation_and_ground_state": ["The learned potential PET-MAD, first guess at the structure, which DFT may not use (24 atoms): 15 s on 4 vCPUs (AMD EPYC).", "r²SCAN single point, 44 runs (spin-polarised): from 5 s (24 atoms, 36 k-points, light settings) to 44 s (48 atoms, 72 k-points) on 16 vCPUs, summing to 13 min.", "r²SCAN single point (24 atoms, 36 k-points, light settings): 16 s on 4 vCPUs (AMD EPYC).", "r²SCAN relaxation, 6 runs (spin-polarised): from 19 s (24 atoms, 36 k-points, 5 steps) to 54 s (48 atoms, 18 k-points, 5 steps) on 16 vCPUs (AMD EPYC), summing to 3.8 min.", "r²SCAN single point with band energies, 3 runs (48 atoms, 72 k-points, spin-polarised): from 65 s (bands at 30 k-points) to 2.5 min (bands at 88 k-points) on 16 vCPUs (AMD EPYC), summing to 5.0 min.", "Together these used 5.8 vCPU-hours."]}}